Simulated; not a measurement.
{"formula": "In5IBr4", "space_group": "C2/m", "property": "refractive index and optical absorption", "method": {"name": "r²SCAN+rVV10 by independent particles, moved to HSE06's gap, without excitons, local fields, phonons or spin–orbit coupling", "program": "dft", "known_error": "In our tests on 54 crystals with direct gaps over 1.2 eV, it missed the refractive index measured below the gap by 3% on average, while Abbe numbers were about a quarter too high, and absorption near the edge was often only half the measured."}, "notes": ["If p, d or f levels of I form a band edge, spin–orbit coupling mixes them, which can shrink the spread between polarisations.", "The onsets share the error of HSE06's gap. In our tests on 31 oxides and halides of Zn, Cd, Ga, In, Ge, Sn or Sb, HSE06's gap was nearly always narrower than the measured one, by 0.55 eV on average.", "Coordinates of k are in the reciprocal axes of the conventional cell."], "caution": "Some of these results are doubtful; see the notes after them.", "values": {"refractive_index_at_long_wavelengths": 2.76, "electronic_permittivity": 7.61, "refractive_index_at_589_nm": 3.35, "refractive_index_at_589_nm_by_polarisation": {"at 45° from c": 3.17, "at 20° from a": 3.39, "along b": 3.5}, "birefringence_at_long_wavelengths": 0.106, "birefringence_at_589_nm": 0.333, "abbe_number": null, "onset_of_direct_absorption_at_1_per_μm_eV": 1.36, "onset_above_band_gap_eV": 0.1, "onset_of_direct_absorption_at_10_per_μm_eV": 2.24, "direct_absorption_at_589_nm_per_μm": 7.4, "efficiency_of_an_ideal_solar_cell_0.5_μm_thick_by_direct_absorption_percent": 27.5}, "structure": {"cell": {"a": 14.359, "b": 4.424, "c": 11.64, "beta": 115.21}, "sites": [["In", "2a", 0, 0, 0], ["In", "4i", 0.2097, 0, 0.8725], ["In", "4i", 0.3569, 0, 0.5655], ["I", "2c", 0, 0, 0.5], ["Br", "4i", 0.2203, 0, 0.2512], ["Br", "4i", 0.4651, 0, 0.1795]], "relaxed_in": "r²SCAN+rVV10", "starting_structure": "a calculated one from the Alexandria database"}, "ground_state": {"method": "r²SCAN+rVV10", "program": "dft", "energy_above_hull_meV_per_atom": 63, "magnetic_order": "none"}, "notes_on_the_results": {"notes": ["Every transition is moved up by 0.23 eV, which makes the least direct gap 1.27 eV, as in HSE06. That is also its band gap, to within 0.02 eV.", "The transition across r²SCAN+rVV10's least direct gap, at the zone-boundary point k = (0, 0, 0.5), is allowed: its Kane energy 2|p|²/m is 1.98 eV, as a mean over polarisations.", "Some polarisation reaches 1 per μm at 1.28 eV, and at 1.87 eV all of them do, a spread of 0.59 eV. The first polarisation lies nearly perpendicular to the bc plane and the last along b, 90° apart.", "Up to 8 eV, the mean ε₂, smoothed by 0.1 eV, has peaks of 11 at 3.4 eV and 8.4 at 4.9 eV.", "Light of 589 nm lies above the direct gap, so the index there is the real part of a complex one, which we haven't tested and which can change fast with the wavelength. The mean index rises by 0.1923 from 656 to 486 nm, for an Abbe number of 12.3, which doesn't count, since the crystal absorbs at or near those wavelengths.", "Sunlight (AM1.5G) offers 37.3 mA/cm² above the band gap of 1.26 eV, of which a film 500 nm thick on a mirror, with no reflection at its front, absorbs 31.3. With only the radiative loss of a perfect absorber with that gap, a film's efficiency would be 27.5%.", "Spin–orbit coupling, which is left out, narrows the least direct gap by 0.05 eV, and may move the onsets by as much.", "The remaining notes are on the crystal's structure and ground state.", "The crystal's relaxation moved far from the starting structure.", "At its size, the gap in r²SCAN+rVV10 is typically 20 to 40% too narrow, by our tests, and can be under half the real one."]}, "run_times": {"this_property": ["HSE06 single point with band energies (10 atoms, 54 k-points, bands at 3 k-points): 44 s on 16 vCPUs (Intel Xeon).", "r²SCAN+rVV10 single point with independent-particle optics (10 atoms, 54 k-points, 113 bands, k·p interpolation between the k-points): 2.2 min on 4 vCPUs (Intel Xeon).", "r²SCAN+rVV10 single point with independent-particle optics (10 atoms, 54 k-points, 1 k-point for the optics, 17 empty bands): 57 s on 4 vCPUs (Intel Xeon).", "Together these used 24 vCPU-minutes."]}}